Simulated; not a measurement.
{"formula": "Sc6Ni2Ru", "space_group": "Immm", "property": "Mössbauer parameters", "of": {"nucleus": "99Ru"}, "method": {"name": "r²SCAN", "program": "dft", "known_error": "In our tests its isomer shifts missed 11 measured ones by 0.06 mm/s on average, of a range of 1.9."}, "notes": ["The parameters are for atoms at rest. Velocities are for the γ ray of 89.4 keV. The coupling is eQVzz, for the excited level's tabulated quadrupole moment Q of +231 mb (Stone, IAEA, INDC(NDS)-0833, 2021). A site's number counts its element's sites in the structure's order.", "The hyperfine field rests on the calculated magnetic order, leaves out its orbital and dipolar parts, which can be as large, and isn't given as a value. In our tests on two oxides, with parallel spins, it was 0.9 and 2.9 times the measured one.", "The isomer shift is against Ru metal, from the density at the nucleus by a straight line that is fitted to the measured shifts of 11 sites. Four of those are complex ions, which we calculated in salts of our own choice. We haven't compared this nucleus's calculated couplings with measured ones.", "The gradients are those of the magnetic state, whose order, uneven filling of the orbitals or slight distortion can give a site a gradient or an asymmetry that the structure's symmetry forbids."], "caution": "The crystal's structure or ground state is in some doubt; see the notes after the results.", "structure": {"cell": {"a": 8.582, "b": 8.81, "c": 8.984}, "sites": [["Sc", "8l", 0, 0.1752, 0.2006], ["Sc", "8m", 0.322, 0, 0.2573], ["Sc", "8n", 0.3113, 0.2638, 0], ["Ni", "4e", 0.1492, 0, 0], ["Ni", "4g", 0, 0.3756, 0], ["Ru", "2b", 0, 0.5, 0.5], ["Ru", "2c", 0.5, 0.5, 0]], "relaxed_in": "r²SCAN", "starting_structure": "a calculated one from the Alexandria database"}, "values": {"sites": {"Ru1": {"isomer_shift_mm_per_s": 0.02, "quadrupole_coupling_mm_per_s": 0.08, "Vzz_1e21_V_per_m2": 1.02, "asymmetry": 0.03, "Vzz_axis": "along c", "contact_hyperfine_field_T": null}, "Ru2": {"isomer_shift_mm_per_s": 0.09, "quadrupole_coupling_mm_per_s": -1.66, "Vzz_1e21_V_per_m2": -21.4, "asymmetry": 0.55, "Vzz_axis": "along c", "contact_hyperfine_field_T": null}}, "mean_isomer_shift_mm_per_s": 0.05}, "ground_state": {"method": "r²SCAN", "program": "dft", "energy_above_hull_meV_per_atom": 20, "magnetic_order": "ferromagnetic", "kind_of_order_is_decided_in_this_method": false}, "notes_on_the_results": {"notes": ["At Ru1 the calculation gives a contact hyperfine field of −0.1 T, counted as positive along the crystal's net spin moment.", "At Ru2 the calculation gives a contact hyperfine field of −2.5 T, counted as positive along the crystal's net spin moment.", "By Löwdin's projections, Ru1's d orbitals hold 7.61 electrons, and dxy + dx²−y² − (dxz + dyz)/2 − dz² is −0.02, with z along the axis of Vzz; Ru2's d orbitals hold 7.69 electrons, and dxy + dx²−y² − (dxz + dyz)/2 − dz² is +0.06, with z along the axis of Vzz. These counts move charge from anions to cations, so they compare only between sites with like neighbours, and to about 0.03 electron. A positive imbalance makes Vzz more positive, but uneven p orbitals, which aren't counted, often outweigh it.", "The remaining notes are on the crystal's structure and ground state.", "The magnetic order is undecided, since the lowest states are too close to rank with confidence. DFT often gives a metal weak moments that the real one lacks, so this one's may not be real."]}, "run_times": {"this_property": ["r²SCAN single point with electric field gradients, 2 runs (18 atoms, spin-polarised): 86 s (256 k-points) and 1.7 min (576 k-points) on 16 vCPUs (AMD EPYC).", "r²SCAN single point (18 atoms, 256 k-points, spin-polarised): 96 s on 16 vCPUs (AMD EPYC).", "Together these used 76 vCPU-minutes."]}}